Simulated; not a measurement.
{"formula": "Nb3V3Rh2", "space_group": "R32", "property": "plasma frequency and Fermi velocity", "method": {"name": "r²SCAN", "program": "The DFT code and BoltzTraP2 26.3.1", "known_error": "In our tests on 28 metals, its plasma frequencies missed the measured ones by 13% in the median and were mostly too high, most of all in the magnets Fe and FeSn, at 1.7 and 2.6 times the measured."}, "notes": ["BoltzTraP2 interpolated the bands from 213 irreducible k-points. The sums over the Fermi surface are at 300 K, without spin–orbit coupling. The plasma frequency is Drude's, unscreened. All electrons are taken to have one mean free path λ, which isn't calculated. Correlations that make electrons heavier are left out."], "values": {"plasma_frequency_eV": 3.59, "rms_fermi_velocity_1e5_m_per_s": 3.73, "resistivity_times_mean_free_path_1e-16_ohm_m2": 14.8, "lowest_plasma_frequency_eV": 3.59, "highest_plasma_frequency_eV": 3.61, "resistivity_times_mean_free_path_along_best_axis_1e-16_ohm_m2": 14.8, "resistivity_times_mean_free_path_along_worst_axis_1e-16_ohm_m2": 14.9}, "structure": {"cell": {"a": 7.006, "c": 8.613}, "sites": [["Nb", "9d", 0.2534, 0, 0], ["V", "9e", 0.7543, 0, 0.5], ["Rh", "6c", 0, 0, 0.2533]], "relaxed_in": "r²SCAN", "starting_structure": "a calculated one from the Open Quantum Materials Database"}, "ground_state": {"method": "r²SCAN", "program": "dft", "energy_above_hull_meV_per_atom": 43, "magnetic_order": "none"}, "notes_on_the_results": {"notes": ["The plasma frequency is 3.59 eV in the ab plane and 3.61 along c, with a root mean square of 3.59. On their own k-mesh, these sums have 0.54 states per eV and atom at the Fermi level.", "The resistivity times λ is 14.8 × 10⁻¹⁶ Ω m² in the ab plane and 14.9 along c, with a harmonic mean of 14.8."]}, "run_times": {"this_property": ["r²SCAN single point with band energies (8 atoms, 500 k-points, bands at 88 k-points): 22 s on 4 vCPUs (AMD EPYC).", "r²SCAN single point with band energies, 2 runs (8 atoms, 500 k-points): 10 s (bands at 213 k-points) and 16 s (bands at 320 k-points) on 16 vCPUs (AMD EPYC).", "BoltzTraP2, band interpolation and Boltzmann transport, 2 runs (8 atoms): 4 s (8 bands, 88 irreducible k-points) and 4 s (9 bands, 213 irreducible k-points) on 4 vCPUs (AMD EPYC).", "Together these used 8.9 vCPU-minutes."]}}